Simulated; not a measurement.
{"formula": "MnS", "space_group": "F-43m", "property": "the electronic and static permittivities, Born charges and optical vibrations at Γ", "method": {"name": "the dielectric response, starting from the crystal as relaxed in HSE06+D3", "program": "our DFT code", "run_in": "HSE06+D3", "as_run": ["Our DFT code calculated the response to a field and the vibrations at Γ by perturbation theory in HSE06+D3, for the relaxed crystal, in its magnetic order and averaged over that order's domains. The force constants come from a coarser k-mesh than usual, on which soft polar vibrations come out too soft."], "by_quantity": ["birefringence: HSE06+D3, of the electrons alone, at long wavelengths; in size", "refractive index: HSE06+D3, of the electrons alone, at long wavelengths"], "in_general": "Perturbation theory gives the electronic permittivity and, except in most magnets, the Born charges. Where it can't take the ground state's functional, another stands in. Harmonic vibrations give the ions' part. Against measurements, r²SCAN's electronic permittivity was typically 5% off (HSE06's 2%), at worst 31% high or 66% low, and the top frequency 3%. Across 120 crystals, r²SCAN's static permittivity was typically 4% off below 20, and 21% above. Our DFT code gives the electrons' response and force constants. A repeat uses VASP. Our own scripts take slopes where runs give only forces or Berry phases, impose symmetry and sum rules, find the modes, and apply Gonze and Lee's formulas."}, "notes": ["Our DFT code calculated the response to a field and the vibrations at Γ by perturbation theory in HSE06+D3, for the relaxed crystal, in its magnetic order and averaged over that order's domains. The force constants come from a coarser k-mesh than usual, on which soft polar vibrations come out too soft."], "values": {"electronic_permittivity": 5.11, "static_permittivity": 7.4, "refractive_index": 2.261, "birefringence": 0, "lowest_optical_vibration_at_Γ_in_cm⁻¹": 301, "highest_vibration_at_Γ_without_the_longitudinal_shift_in_cm⁻¹": 301, "highest_vibration_at_Γ_with_the_longitudinal_shift_in_cm⁻¹": 361}, "structure": {"cell": {"a": 5.527}, "sites": [["Mn", "4a", 0, 0, 0], ["S", "4c", 0.25, 0.25, 0.25]], "relaxed_in": "HSE06+D3", "starting_structure": "a measured one from the Crystallography Open Database"}, "notes_on_the_results": {"notes": ["Electronic permittivity ε∞, with the ions held: 5.11. Well below the gap and above the vibrations, the mean gives a refractive index of 2.261.", "Born charges in e, as means over directions: Mn +1.88, S −1.88.", "Static permittivity, with the ions free and the cell held: 7.37. The ions' part comes from the vibration at 301 cm⁻¹, whose kinetic energy is 63% S and 37% Mn.", "Optical vibrations at Γ, without the longitudinal shift, in cm⁻¹: 301* (×3). Those marked * are infrared-active. With the field that a long polar wave brings, the highest frequency in any direction is 361 cm⁻¹."]}, "run_times": {"this_calculation": ["Our DFT code, HSE06+D3 DFPT Γ-point phonons with their ground state (8 atoms, 3×3×3 k-mesh, spin-polarised): 18 min on 16 vCPUs (Intel Xeon).", "Our DFT code, HSE06 single point (8 atoms, 32 k-points, spin-polarised): 38 s on 16 vCPUs (Intel Xeon).", "Our DFT code, HSE06 DFPT permittivity and Born charges with their ground state (8 atoms, 32 k-points, spin-polarised): 9.7 min on 16 vCPUs (Intel Xeon).", "Our DFT code, HSE06 DFPT permittivity and Born charges with their ground state (8 atoms, 5×5×5 k-mesh, spin-polarised): 11 min on 32 vCPUs (AMD EPYC).", "Together these used 13 vCPU-hours."]}}